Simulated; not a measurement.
{"formula": "Hg2PaF7", "space_group": "Cc", "property": "relaxed structure and formation energy", "method": {"name": "r²SCAN+rVV10", "program": "dft", "known_error": "On compounds of Pa to Cm in our tests, with or without rVV10, it missed over 50 measured formation enthalpies by 0.07 to 0.08 eV per atom and 147 volumes by 2.2% on average. Its competing phases and elements may have used any of our builds. Put on one zero, their energies agreed within 0.13 meV per atom in nine of ten, but about one magnetic run in fifty ended in another state."}, "notes": ["DFT took every step of the relaxation. No distortion of lower symmetry was looked for, except any that an order of spins or orbitals brings, so the crystal may be unstable against one.", "The values with spin–orbit coupling rest on a further run, with no atom moved. All the others leave it out. With Pa to Cm we haven't tested the coupling's effect on the formation energy against measurement, and it can differ much between functionals and between programs.", "The hull is built from a list of measured and predicted phases of these elements, in the same method. Most of those were relaxed by a learned potential and then loosely by DFT, which in a few left the potential's cell as it was.", "In our tests the cohesive energies of Th to Cm missed by up to 1 eV per atom.", "A label such as Hg1 counts that element's sites, in the structure's order.", "Few compounds of Pa have been made, so a missing competing phase is likelier than usual.", "Protactinium has no stable isotope, so this crystal is radioactive.", "Where empty 5f levels set the gap, that in r²SCAN+rVV10 can be far narrower than a hybrid functional's, and we haven't tested it against measurement.", "With spin–orbit coupling a gap in r²SCAN+rVV10 is usually too narrow, so it needn't be nearer the real one than the gap without."], "caution": "Some of these results are doubtful; see the notes after them.", "values": {"formation_energy_eV_per_atom": -2.988, "energy_above_hull_meV_per_atom": 0, "cohesive_energy_eV_per_atom": 4.44, "band_gap_eV": 2.6, "gap_is_direct": false, "least_direct_gap_eV": 2.64, "density_g_per_cm3": 8.19, "volume_Å3_per_atom": 15.51, "magnetic_order": "none", "formation_energy_with_spin_orbit_eV_per_atom": -2.991, "band_gap_with_spin_orbit_eV": 2.45, "least_direct_gap_with_spin_orbit_eV": 2.45, "dimensions_of_bonding": 2, "is_polar": true, "nearest_neighbours_Å": {"Pa–F": 2.1, "Hg–F": 2.16}, "neighbours": {"Hg1": "3 F (1 at 2.16, 1 at 2.64 and 1 at 2.73 Å) and 1 Hg at 2.53 Å [HgF₃, with angles of 83, 86 and 148°; 2 more F at 2.84 Å]", "Hg2": "5 F (1 at 2.21 and 4 at 2.62 to 2.75 Å) and 1 Hg at 2.53 Å [1 more F at 2.99 Å]", "Pa": "9 F at 2.10 to 2.49 Å", "F1 and F6": "1 Pa at 2.10 to 2.16 Å and 2 Hg at 2.62 to 2.73 Å", "F2": "1 Pa at 2.10 Å and 1 Hg at 2.75 Å", "F3": "2 Pa at 2.32 and 2.36 Å (120° apart)", "F4 and F5": "1 Hg at 2.16 to 2.21 Å and 1 Pa at 2.24 to 2.32 Å", "F7": "2 Pa at 2.30 and 2.49 Å and 1 Hg at 2.64 Å"}, "shortest_distances_of_other_pairs_Å": {"Hg–Pa": 3.96}, "lowest_mixture_of_other_formulas": [{"formula": "PaF5", "space_group": "I-42d", "share_of_atoms": 0.6, "formation_energy_eV_per_atom": -4.044, "structure_is_from": "our own calculations"}, {"formula": "HgF", "space_group": "I4/mmm", "share_of_atoms": 0.4, "formation_energy_eV_per_atom": -1.377, "structure_is_from": "the Materials Project"}], "energy_above_that_mixture_meV_per_atom": -11}, "structure": {"cell": {"a": 11.576, "b": 8.331, "c": 8.103, "beta": 127.46}, "sites": [["Hg", "4a", 0, 0.0094, 0], ["Hg", "4a", 0.227, 0.0399, 0.3721], ["Pa", "4a", 0.0963, 0.4872, 0.9384], ["F", "4a", 0.1248, 0.2631, 0.4857], ["F", "4a", 0.1942, 0.2668, 0.9632], ["F", "4a", 0.1996, 0.4198, 0.2797], ["F", "4a", 0.3458, 0.4704, 0.6691], ["F", "4a", 0.3773, 0.0971, 0.7066], ["F", "4a", 0.4433, 0.1824, 0.4094], ["F", "4a", 0.4869, 0.0945, 0.1022]], "relaxed_in": "r²SCAN+rVV10", "before_relaxation": {"source": "a guess, made by putting other elements into another crystal's structure, and relaxing or resizing it with learned potentials", "space_group": "P1", "cell": {"a": 7.417, "b": 7.422, "c": 7.913, "alpha": 97.17, "beta": 114.16, "gamma": 114.48}, "sites": [["Hg", "1a", 0, 0, 0], ["Hg", "1a", 0.003, 0.6807, 0.8472], ["Hg", "1a", 0.4489, 0.9523, 0.492], ["Hg", "1a", 0.6357, 0.8139, 0.3495], ["Pa", "1a", 0.2956, 0.3729, 0.747], ["Pa", "1a", 0.8291, 0.4141, 0.2454], ["F", "1a", 0.0123, 0.3972, 0.7686], ["F", "1a", 0.0376, 0.0621, 0.6987], ["F", "1a", 0.093, 0.6261, 0.1957], ["F", "1a", 0.1297, 0.6406, 0.5397], ["F", "1a", 0.2971, 0.1195, 0.5574], ["F", "1a", 0.3833, 0.3603, 0.0476], ["F", "1a", 0.4596, 0.6902, 0.9312], ["F", "1a", 0.4703, 0.5393, 0.616], ["F", "1a", 0.5563, 0.1003, 0.1233], ["F", "1a", 0.6437, 0.3889, 0.9141], ["F", "1a", 0.6927, 0.431, 0.4313], ["F", "1a", 0.8256, 0.7181, 0.2559], ["F", "1a", 0.9269, 0.233, 0.0809], ["F", "1a", 0.9843, 0.2437, 0.4275]]}}, "notes_on_the_results": {"notes": ["The crystal's relaxation began in space group P1 with 20 atoms in the primitive cell, and ended within 0.03 Å of the higher symmetry of space group Cc.", "Through its 3 F, Hg1 shares corners with 2 Hg (Hg–F–Hg 78 to 122°) and 3 Pa. Through its 5 F, Hg2 shares edges with 2 Pa, and corners with 2 Hg (Hg–F–Hg 78 to 122°) and 2 Pa. Through its 9 F, Pa shares edges with 2 Hg and 2 Pa, and corners with 5 Hg.", "The strongest bonds, judged by their lengths, form layers, and the shortest contact between those is Hg–F at 2.64 Å.", "Started from a learned potential's guess instead, DFT relaxes the crystal into another form, which isn't clearly lower.", "The formation energy is relative to solid Hg, tetragonal Pa and F₂ molecules.", "No other structure of this formula was found to lie lower.", "No moments survive from a start with parallel spins.", "The band gap is indirect, from Γ to a point near k = (0.33, 0, 0.33). The least direct gap lies at Γ. Here k is in the reciprocal axes of the conventional cell."]}, "run_times": {"relaxation_and_ground_state": ["The learned potential PET-MAD, first guess at the structure, which DFT may not use (20 atoms): 18 s on 4 vCPUs (AMD EPYC).", "r²SCAN+rVV10 single point, 2 runs (20 atoms, spin-polarised): 15 s (3×3×3 k-mesh) and 20 s (36 k-points) on 16 vCPUs (Intel Xeon).", "r²SCAN+rVV10 single point (20 atoms, 3×3×3 k-mesh): 25 s on 4 vCPUs (Intel Xeon).", "r²SCAN+rVV10 relaxation, 7 runs (20 atoms): from 13 s (36 k-points, 2 steps) to 40 s (150 k-points, 2 steps) on 16 vCPUs (Intel Xeon), summing to 3.0 min.", "r²SCAN+rVV10 single point with band energies, 2 runs (20 atoms, 36 k-points): 18 s (bands at 22 k-points) and 32 s (bands at 125 k-points) on 16 vCPUs (Intel Xeon).", "r²SCAN+rVV10+SOC single point with band energies, 2 runs (20 atoms, 3×3×3 k-mesh): 47 s (bands at 14 k-points) and 58 s (with a search for the band edges over many further k-points) on 16 vCPUs (Intel Xeon).", "Together these used 1.7 vCPU-hours."]}}